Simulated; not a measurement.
{"series": "The ions of MoCp₃₋ₙMeₙ, in the gas", "what_changes": "the number of Cp ligands that Me replaces, n", "about": "These values are gathered from the members' own records, and the series may have further members that aren't given here. A pair of members is compared in the methods that have both. The methods disagree on it if two put it in opposite orders, each by more than any stated margin, and it's otherwise too close to tell if one is within that margin. Signs are counted likewise. A percentage is null where the mean size is within the margin. Agreement between methods doesn't show that they're right.", "quantities": [{"quantity": "the vertical ionisation energy, in eV", "methods_and_checks": ["Single points in PySCF, in a triple-zeta basis with diffuse functions (quadruple zeta for CCSD(T)), on ωB97X-D3(BJ) structures, with a shared spin–orbit shift and, unless the value is vertical, zero-point energy. A member may never have been made. The check that follows covers only the members that are marked as within it. On 24 measured vertical ionisation energies of transition metals' compounds (d⁰ and d¹⁰ halides and oxides, metallocenes and two carbonyls), ωB97M-V is off by a mean of 0.22 eV (2.3%), which passes the limit of 5% that was set beforehand, as do its trends."], "members": [{"member": "MoCp2Me", "ωB97M-V": 5.95, "PBE0-D3(BJ)": 5.84, "r²SCAN-D4": 5.86, "B2GP-PLYP-D3(BJ)": 5.95}, {"member": "MoCpMe2", "note": "The doublet of MoCpMe2 lies too close to its quartet to be sure of its spin. ", "ωB97M-V": 6.97, "PBE0-D3(BJ)": 6.9, "r²SCAN-D4": 6.77, "B2GP-PLYP-D3(BJ)": 6.85, "CCSD(T)": 6.98}, {"member": "MoMe3", "ωB97M-V": 7.64, "PBE0-D3(BJ)": 7.64, "r²SCAN-D4": 7.59, "B2GP-PLYP-D3(BJ)": 7.62, "CCSD(T)": 7.72}], "agreement": {"margin": 0.05, "all methods": {"on_each_member's_sign": {"agree": 3, "disagree": 0}, "on_each_pair's_order": {"agree": 3, "disagree": 0}}, "PBE0-D3(BJ) against ωB97M-V": {"on_each_member's_sign": {"agree": 3, "disagree": 0}, "on_each_pair's_order": {"agree": 3, "disagree": 0}, "mean_difference": -0.06, "mean_absolute_difference_as_percent_of_the_mean_size": 0.9, "mean_absolute_difference_in_changes_between_members_as_percent_of_their_mean_size": 6.5}, "r²SCAN-D4 against ωB97M-V": {"on_each_member's_sign": {"agree": 3, "disagree": 0}, "on_each_pair's_order": {"agree": 3, "disagree": 0}, "mean_difference": -0.113, "mean_absolute_difference_as_percent_of_the_mean_size": 1.7, "mean_absolute_difference_in_changes_between_members_as_percent_of_their_mean_size": 8.9}, "B2GP-PLYP-D3(BJ) against ωB97M-V": {"on_each_member's_sign": {"agree": 3, "disagree": 0}, "on_each_pair's_order": {"agree": 3, "disagree": 0}, "mean_difference": -0.0467, "mean_absolute_difference_as_percent_of_the_mean_size": 0.7, "mean_absolute_difference_in_changes_between_members_as_percent_of_their_mean_size": 7.1}, "CCSD(T) against ωB97M-V": {"on_each_member's_sign": {"agree": 2, "disagree": 0}, "on_each_pair's_order": {"agree": 1, "disagree": 0}, "mean_difference": 0.045, "mean_absolute_difference_as_percent_of_the_mean_size": 0.6, "mean_absolute_difference_in_changes_between_members_as_percent_of_their_mean_size": 10.4}}}, {"quantity": "the adiabatic ionisation energy, in eV", "methods_and_checks": ["Single points in PySCF, in a triple-zeta basis with diffuse functions (quadruple zeta for CCSD(T)), on ωB97X-D3(BJ) structures, with a shared spin–orbit shift and, unless the value is vertical, zero-point energy. A member may never have been made. Each ion has the lowest form that any start reached. Other isomers weren't searched for, and may lie lower. The check that follows covers only the members that are marked as within it. On 23 measured adiabatic ionisation energies of transition metals' compounds (small oxides, carbonyls, Cp compounds and three monofluorides), ωB97M-V is off by a mean of 0.22 eV (2.9%), which passes the limit of 5% that was set beforehand, as do its trends."], "members": [{"member": "MoCp2Me", "note": "The methods disagree on the spin of MoCp2Me⁺: the singlet is lower in B2GP-PLYP-D3(BJ), by up to 0.06 eV. The relaxed MoCp2Me⁺ is taken as the triplet in every method.", "ωB97M-V": 5.86, "PBE0-D3(BJ)": 5.76, "r²SCAN-D4": 5.76, "B2GP-PLYP-D3(BJ)": 5.86}, {"member": "MoCpMe2", "note": "The doublet of MoCpMe2 lies too close to its quartet to be sure of its spin. Its own record has more doubts.", "ωB97M-V": 6.22, "PBE0-D3(BJ)": 6.15, "r²SCAN-D4": 6.05, "B2GP-PLYP-D3(BJ)": 6.13, "CCSD(T)": 6.24}, {"member": "MoMe3", "ωB97M-V": 7.43, "PBE0-D3(BJ)": 7.43, "r²SCAN-D4": 7.39, "B2GP-PLYP-D3(BJ)": 7.4, "CCSD(T)": 7.5}], "agreement": {"margin": 0.05, "all methods": {"on_each_member's_sign": {"agree": 3, "disagree": 0}, "on_each_pair's_order": {"agree": 3, "disagree": 0}}, "PBE0-D3(BJ) against ωB97M-V": {"on_each_member's_sign": {"agree": 3, "disagree": 0}, "on_each_pair's_order": {"agree": 3, "disagree": 0}, "mean_difference": -0.0567, "mean_absolute_difference_as_percent_of_the_mean_size": 0.9, "mean_absolute_difference_in_changes_between_members_as_percent_of_their_mean_size": 6.4}, "r²SCAN-D4 against ωB97M-V": {"on_each_member's_sign": {"agree": 3, "disagree": 0}, "on_each_pair's_order": {"agree": 3, "disagree": 0}, "mean_difference": -0.103, "mean_absolute_difference_as_percent_of_the_mean_size": 1.6, "mean_absolute_difference_in_changes_between_members_as_percent_of_their_mean_size": 8.3}, "B2GP-PLYP-D3(BJ) against ωB97M-V": {"on_each_member's_sign": {"agree": 3, "disagree": 0}, "on_each_pair's_order": {"agree": 3, "disagree": 0}, "mean_difference": -0.04, "mean_absolute_difference_as_percent_of_the_mean_size": 0.6, "mean_absolute_difference_in_changes_between_members_as_percent_of_their_mean_size": 5.7}, "CCSD(T) against ωB97M-V": {"on_each_member's_sign": {"agree": 2, "disagree": 0}, "on_each_pair's_order": {"agree": 1, "disagree": 0}, "mean_difference": 0.045, "mean_absolute_difference_as_percent_of_the_mean_size": 0.7, "mean_absolute_difference_in_changes_between_members_as_percent_of_their_mean_size": 4.1}}}, {"quantity": "the adiabatic electron affinity, in eV", "methods_and_checks": ["Single points in PySCF, in a triple-zeta basis with diffuse functions (quadruple zeta for CCSD(T)), on ωB97X-D3(BJ) structures, with a shared spin–orbit shift and, unless the value is vertical, zero-point energy. A member may never have been made. Each ion has the lowest form that any start reached. Other isomers weren't searched for, and may lie lower. The check that follows covers only the members that are marked as within it. On 36 measured adiabatic electron affinities of transition metals' compounds (mostly oxides and carbonyls, with only two halides), ωB97M-V is off by a mean of 0.20 eV (9.8%), which passes the limit of 12% that was set beforehand, as do its trends."], "members": [{"member": "MoCp2Me", "ωB97M-V": 0.65, "PBE0-D3(BJ)": 0.66, "r²SCAN-D4": 0.69, "B2GP-PLYP-D3(BJ)": 0.88}, {"member": "MoCpMe2", "note": "The doublet of MoCpMe2 lies too close to its quartet to be sure of its spin. Its own record has more doubts.", "ωB97M-V": 0.87, "PBE0-D3(BJ)": 0.66, "r²SCAN-D4": 0.68, "B2GP-PLYP-D3(BJ)": 0.85, "CCSD(T)": 0.92}, {"member": "MoMe3", "note": "The methods disagree on the spin of MoMe3⁻: the triplet is lower in r²SCAN-D4, by up to 0.08 eV. The relaxed MoMe3⁻ is taken as the quintet in every method.", "ωB97M-V": 0.36, "PBE0-D3(BJ)": 0.26, "r²SCAN-D4": 0.15, "B2GP-PLYP-D3(BJ)": 0.27, "CCSD(T)": 0.45}], "agreement": {"margin": 0.05, "all methods": {"on_each_member's_sign": {"agree": 3, "disagree": 0}, "on_each_pair's_order": {"agree": 2, "disagree": 0, "too_close_to_tell": 1}}, "PBE0-D3(BJ) against ωB97M-V": {"on_each_member's_sign": {"agree": 3, "disagree": 0}, "on_each_pair's_order": {"agree": 2, "disagree": 0, "too_close_to_tell": 1}, "mean_difference": -0.1, "mean_absolute_difference_as_percent_of_the_mean_size": 17.0, "mean_absolute_difference_in_changes_between_members_as_percent_of_their_mean_size": 43.1}, "r²SCAN-D4 against ωB97M-V": {"on_each_member's_sign": {"agree": 3, "disagree": 0}, "on_each_pair's_order": {"agree": 2, "disagree": 0, "too_close_to_tell": 1}, "mean_difference": -0.12, "mean_absolute_difference_as_percent_of_the_mean_size": 23.4, "mean_absolute_difference_in_changes_between_members_as_percent_of_their_mean_size": 49.0}, "B2GP-PLYP-D3(BJ) against ωB97M-V": {"on_each_member's_sign": {"agree": 3, "disagree": 0}, "on_each_pair's_order": {"agree": 2, "disagree": 0, "too_close_to_tell": 1}, "mean_difference": 0.04, "mean_absolute_difference_as_percent_of_the_mean_size": 18.1, "mean_absolute_difference_in_changes_between_members_as_percent_of_their_mean_size": 62.7}, "CCSD(T) against ωB97M-V": {"on_each_member's_sign": {"agree": 2, "disagree": 0}, "on_each_pair's_order": {"agree": 1, "disagree": 0}, "mean_difference": 0.07, "mean_absolute_difference_as_percent_of_the_mean_size": 11.4, "mean_absolute_difference_in_changes_between_members_as_percent_of_their_mean_size": 7.8}}}, {"quantity": "the peak of the total cross section for ionisation by electrons, in Å²", "methods_and_checks": ["The binary-encounter-Bethe (BEB) model, on PySCF's Hartree–Fock orbitals with its threshold moved to DFT's ionisation energy, or on G₀W₀'s levels from ωB97X-D3(BJ). Both have core potentials beyond Ne. On 1 measured peak cross section of a transition metal's compound, BEB on Hartree–Fock's levels is off by 0.30 Å² (2.0%), but that is too few to judge."], "members": [{"member": "MoCp2Me", "BEB on Hartree–Fock's levels": 30.5, "BEB on G₀W₀'s levels": 35.8}, {"member": "MoCpMe2", "note": "The doublet of MoCpMe2 lies too close to its quartet to be sure of its spin. ", "BEB on Hartree–Fock's levels": 22.0, "BEB on G₀W₀'s levels": 25.7}, {"member": "MoMe3", "BEB on Hartree–Fock's levels": 14.8, "BEB on G₀W₀'s levels": 17.2}], "agreement": {"BEB on G₀W₀'s levels against BEB on Hartree–Fock's levels": {"on_each_member's_sign": {"agree": 3, "disagree": 0}, "on_each_pair's_order": {"agree": 3, "disagree": 0}, "mean_difference": 3.8, "mean_absolute_difference_as_percent_of_the_mean_size": 16.9, "mean_absolute_difference_in_changes_between_members_as_percent_of_their_mean_size": 18.5}}}, {"quantity": "the mean static electronic polarisability, in Å³", "methods_and_checks": ["ωB97M-V without its VV10 term, in PySCF, with all electrons in x2c-TZVPPall and diffuse functions. The polarisability is the electronic part alone, from the dipole in small static fields. The check that follows covers only the members that are marked as within it. On 16 measured polarisabilities (of hydrides, halides, three metallocenes and OsO4), ωB97M-V is off by a mean of 0.31 Å³ (3.6%), which passes the limit of 6% that was set beforehand, as do its trends."], "members": [{"member": "MoCp2Me", "ωB97M-V": 22.5}, {"member": "MoCpMe2", "note": "The doublet of MoCpMe2 lies too close to its quartet to be sure of its spin. ", "ωB97M-V": 18.2}, {"member": "MoMe3", "ωB97M-V": 13.6}]}]}